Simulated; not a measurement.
{"formula": "Na2Fe(CO3)(SO4)", "space_group": "P2_1/m", "property": "band gap", "method": {"name": "HSE06, without phonons or spin–orbit coupling", "program": "dft", "known_error": "In our tests on 44 magnetic insulators of 3d metals, HSE06 missed the measured gap, mostly an edge of absorption, by 0.7 eV on average, and was usually too wide."}, "notes": ["Whether the gap is direct is judged in the zone of the magnetic cell, which is twice as large as the crystal's primitive cell and folds its bands.", "Excitations within a partly filled d shell can absorb light far below this gap.", "The remaining notes are on the crystal's structure and ground state.", "r²SCAN+U can choose the wrong magnetic order, or give one to a crystal that really has none."], "values": {"band_gap_eV": 4.22, "gap_type": "indirect, but nearly direct", "least_direct_gap_eV": 4.24, "sizes_of_the_largest_moments_within_atomic_spheres_μB": {"Fe": 3.42}}, "structure": {"cell": {"a": 5.144, "b": 6.73, "c": 8.973, "beta": 90.91}, "sites": [["Na", "4f", 0.233, 0.0025, 0.2895], ["Fe", "2e", 0.778, 0.25, 0.1411], ["C", "2e", 0.7253, 0.25, 0.4202], ["S", "2e", 0.2767, 0.25, 0.92], ["O", "2e", 0.1741, 0.25, 0.0746], ["O", "2e", 0.5387, 0.25, 0.3175], ["O", "2e", 0.5667, 0.25, 0.9296], ["O", "2e", 0.6746, 0.25, 0.5562], ["O", "2e", 0.9572, 0.25, 0.3679], ["O", "4f", 0.1831, 0.072, 0.8401]], "relaxed_in": "r²SCAN+U (U = 2.5 eV on Fe)", "starting_structure": "a calculated one from the Materials Project"}, "ground_state": {"method": "r²SCAN+U", "program": "dft", "energy_above_hull_meV_per_atom": 54, "band_gap_eV": 3.5, "magnetic_order": "antiferromagnetic"}, "run_times": {"this_property": ["HSE06 single point with band energies (48 atoms, 12 k-points, bands at 4 k-points, spin-polarised): 38 s on 32 vCPUs (AMD EPYC)."]}}